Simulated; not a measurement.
{"formula": "Cu2Zn4Al", "space_group": "Cmmm", "property": "Bader charges", "method": {"name": "r²SCAN, with Bader's analysis of the density", "program": "our DFT code", "known_error": "In our tests on over 100 crystals, our DFT code's and VASP's mean charges of an element differed by 0.01 e in the median, and by about 0.3 e at most, in perchlorates, where our DFT code's match a calculation with all the electrons."}, "notes": ["A Bader charge is not an oxidation state: in a salt it's usually smaller, and in an alloy it also counts how the atoms share the space.", "Our own script averages the atoms' charges, and gives any maximum of the density on a bond between two like atoms of a non-metal or metalloid to those atoms.", "Electrons between the atoms, as in an electride, count as an atom's unless the density has a maximum there."], "values": {"mean_charges_e": {"Cu": -0.49, "Zn": 0.01, "Al": 0.95}, "mean_basin_volumes_Å3": {"Cu": 14.4, "Zn": 13.4, "Al": 11.4}}, "structure": {"cell": {"a": 4.122, "b": 16.831, "c": 2.707}, "sites": [["Cu", "4i", 0, 0.0699, 0], ["Zn", "4i", 0, 0.3469, 0], ["Zn", "4j", 0, 0.2017, 0.5], ["Al", "2c", 0.5, 0, 0.5]], "relaxed_in": "r²SCAN", "starting_structure": "a calculated one from the Alexandria database"}, "ground_state": {"method": "r²SCAN", "program": "our DFT code", "energy_above_hull_meV_per_atom": 69, "magnetic_order": "none"}, "run_times": {"this_property": ["Our DFT code, r²SCAN single point with Bader charges (7 atoms, 864 k-points): 42 s on 4 vCPUs (Intel Xeon)."]}}